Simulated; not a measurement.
{"series": "Al0.83Sc0.17N with n Ga on cation sites, in a cell of 48 formula units, stress-free", "what_changes": "the number n", "about": "These values are gathered from the members' own records, and the series may have further members that aren't given here. A pair of members is compared in the methods that have both. The methods disagree on it if two put it in opposite orders, each by more than any stated margin, and it's otherwise too close to tell if one is within that margin. Signs are counted likewise. A percentage is null where the mean size is within the margin. Agreement between methods doesn't show that they're right.", "quantities": [{"quantity": "the rock salt phase's energy over the wurtzite phase's, in meV per formula unit", "methods_and_checks": ["DFT, from structures that the learned potential PET-MAD proposed. Each semilocal functional has its own relaxations, and any other method is a single point on those of r²SCAN+rVV10. Rock salt's cations are always quasi-random. The nearest checks against measurements follow, for r²SCAN+rVV10. The dopant's share past which rock salt is lower than wurtzite, against where it first appears in films: 33% off on 4 values (mark 25%). This missed our marks. It's 49% against 35 to 40% in AlScN, 37% against 58% in ZnMgO, and 19% against 30% in AlCrN."], "members": [{"member": "n = 0 (Al40Sc8N48)", "r²SCAN+rVV10": 206.4, "r²SCAN": 250.1, "PBEsol": 118.4, "LDA": 99.6, "HSE06": 204.3}, {"member": "n = 4 (Al36Sc8Ga4N48)", "r²SCAN+rVV10": 255.7, "r²SCAN": 300.7, "PBEsol": 172.3, "LDA": 155.9, "HSE06": 259.6}, {"member": "n = 8 (Al32Sc8Ga8N48)", "r²SCAN+rVV10": 301.7, "r²SCAN": 347.9, "PBEsol": 223.9, "LDA": 210.0, "HSE06": 311.6}, {"member": "n = 16 (Al24Ga16Sc8N48)", "r²SCAN+rVV10": 386.7, "r²SCAN": 435.5, "PBEsol": 320.2, "LDA": 311.2, "HSE06": 409.5}, {"member": "n = 24 (Ga24Al16Sc8N48)", "r²SCAN+rVV10": 465.0, "r²SCAN": 516.2, "PBEsol": 410.8, "LDA": 406.4, "HSE06": 501.2}], "agreement": {"margin": 2.0, "all methods": {"on_each_member's_sign": {"agree": 5, "disagree": 0}, "on_each_pair's_order": {"agree": 10, "disagree": 0}}, "r²SCAN against r²SCAN+rVV10": {"on_each_member's_sign": {"agree": 5, "disagree": 0}, "on_each_pair's_order": {"agree": 10, "disagree": 0}, "mean_difference": 47.0, "mean_absolute_difference_as_percent_of_the_mean_size": 14.5, "mean_absolute_difference_in_changes_between_members_as_percent_of_their_mean_size": 2.9}, "PBEsol against r²SCAN+rVV10": {"on_each_member's_sign": {"agree": 5, "disagree": 0}, "on_each_pair's_order": {"agree": 10, "disagree": 0}, "mean_difference": -74.0, "mean_absolute_difference_as_percent_of_the_mean_size": 22.9, "mean_absolute_difference_in_changes_between_members_as_percent_of_their_mean_size": 13.0}, "LDA against r²SCAN+rVV10": {"on_each_member's_sign": {"agree": 5, "disagree": 0}, "on_each_pair's_order": {"agree": 10, "disagree": 0}, "mean_difference": -86.5, "mean_absolute_difference_as_percent_of_the_mean_size": 26.8, "mean_absolute_difference_in_changes_between_members_as_percent_of_their_mean_size": 18.6}, "HSE06 against r²SCAN+rVV10": {"on_each_member's_sign": {"agree": 5, "disagree": 0}, "on_each_pair's_order": {"agree": 10, "disagree": 0}, "mean_difference": 14.1, "mean_absolute_difference_as_percent_of_the_mean_size": 4.6, "mean_absolute_difference_in_changes_between_members_as_percent_of_their_mean_size": 14.7}}}, {"quantity": "the wurtzite phase's gap, in eV", "methods_and_checks": ["DFT, from structures that the learned potential PET-MAD proposed. Each semilocal functional has its own relaxations, and any other method is a single point on those of r²SCAN+rVV10. The gap counts a defect's level. The nearest checks against measurements follow. The HSE06 gap, against AlScN, AlBN, AlYN and ZnMgO films: 12% off on 13 values (mark 10%); the changes are 39% off; 7 of 8 go the right way. This missed our marks."], "members": [{"member": "n = 0 (Al40Sc8N48)", "r²SCAN+rVV10": 4.26, "r²SCAN": 4.28, "PBEsol": 3.74, "LDA": 3.73, "HSE06": 5.16}, {"member": "n = 4 (Al36Sc8Ga4N48)", "r²SCAN+rVV10": 4.26, "r²SCAN": 4.28, "PBEsol": 3.69, "LDA": 3.75, "HSE06": 5.1}, {"member": "n = 8 (Al32Sc8Ga8N48)", "r²SCAN+rVV10": 4.14, "r²SCAN": 4.15, "PBEsol": 3.52, "LDA": 3.73, "HSE06": 4.92}, {"member": "n = 16 (Al24Ga16Sc8N48)", "r²SCAN+rVV10": 3.75, "r²SCAN": 3.76, "PBEsol": 3.18, "LDA": 3.42, "HSE06": 4.55}, {"member": "n = 24 (Ga24Al16Sc8N48)", "r²SCAN+rVV10": 3.38, "r²SCAN": 3.38, "PBEsol": 2.86, "LDA": 3.09, "HSE06": 4.2}], "agreement": {"margin": 0.03, "all methods": {"on_each_member's_sign": {"agree": 5, "disagree": 0}, "on_each_pair's_order": {"agree": 7, "disagree": 0, "too_close_to_tell": 3}}, "r²SCAN against r²SCAN+rVV10": {"on_each_member's_sign": {"agree": 5, "disagree": 0}, "on_each_pair's_order": {"agree": 9, "disagree": 0, "too_close_to_tell": 1}, "mean_difference": 0.012, "mean_absolute_difference_as_percent_of_the_mean_size": 0.3, "mean_absolute_difference_in_changes_between_members_as_percent_of_their_mean_size": 2.2}, "PBEsol against r²SCAN+rVV10": {"on_each_member's_sign": {"agree": 5, "disagree": 0}, "on_each_pair's_order": {"agree": 9, "disagree": 0, "too_close_to_tell": 1}, "mean_difference": -0.56, "mean_absolute_difference_as_percent_of_the_mean_size": 14.1, "mean_absolute_difference_in_changes_between_members_as_percent_of_their_mean_size": 11.0}, "LDA against r²SCAN+rVV10": {"on_each_member's_sign": {"agree": 5, "disagree": 0}, "on_each_pair's_order": {"agree": 7, "disagree": 0, "too_close_to_tell": 3}, "mean_difference": -0.414, "mean_absolute_difference_as_percent_of_the_mean_size": 10.5, "mean_absolute_difference_in_changes_between_members_as_percent_of_their_mean_size": 29.1}, "HSE06 against r²SCAN+rVV10": {"on_each_member's_sign": {"agree": 5, "disagree": 0}, "on_each_pair's_order": {"agree": 9, "disagree": 0, "too_close_to_tell": 1}, "mean_difference": 0.828, "mean_absolute_difference_as_percent_of_the_mean_size": 20.9, "mean_absolute_difference_in_changes_between_members_as_percent_of_their_mean_size": 12.3}}}, {"quantity": "the barrier to uniform reversal by the layered hexagonal structure, in meV per formula unit", "methods_and_checks": ["DFT, from structures that the learned potential PET-MAD proposed. Each semilocal functional has its own relaxations, and any other method is a single point on those of r²SCAN+rVV10. A barrier is its top over the starting state, so it leaves out the larger climb from any lower structure on the way. Barriers have no measured values. The nearest checks against measurements follow, for r²SCAN+rVV10. The steepest slope of a uniform reversal's energy against its polarisation, in stress-free cells, against alloy films' coercive fields: 4.0 times as large on 9 values (mark 50%). This missed our marks. In clamped AlScN it's 6 times. Films switch by nuclei and moving walls. That slope's relative changes, against those of coercive fields: the changes are 39% off; 12 of 14 go the right way. This met our marks."], "members": [{"member": "n = 0 (Al40Sc8N48)", "r²SCAN+rVV10": 149.4, "r²SCAN": 158.7, "PBEsol": 116.0, "LDA": 111.7, "HSE06": 146.9}, {"member": "n = 4 (Al36Sc8Ga4N48)", "r²SCAN+rVV10": 173.9, "r²SCAN": 183.9, "PBEsol": 139.6, "LDA": 135.8, "HSE06": 172.3}, {"member": "n = 8 (Al32Sc8Ga8N48)", "r²SCAN+rVV10": 204.0, "r²SCAN": 214.8, "PBEsol": 168.5, "LDA": 165.5, "HSE06": 203.2}, {"member": "n = 16 (Al24Ga16Sc8N48)", "r²SCAN+rVV10": 249.2, "r²SCAN": 260.0, "PBEsol": 216.1, "LDA": 216.0, "HSE06": 250.4}, {"member": "n = 24 (Ga24Al16Sc8N48)", "r²SCAN+rVV10": 285.2, "r²SCAN": 295.7, "PBEsol": 255.6, "LDA": 258.7, "HSE06": 288.0}], "agreement": {"margin": 2.0, "all methods": {"on_each_member's_sign": {"agree": 5, "disagree": 0}, "on_each_pair's_order": {"agree": 10, "disagree": 0}}, "r²SCAN against r²SCAN+rVV10": {"on_each_member's_sign": {"agree": 5, "disagree": 0}, "on_each_pair's_order": {"agree": 10, "disagree": 0}, "mean_difference": 10.3, "mean_absolute_difference_as_percent_of_the_mean_size": 4.8, "mean_absolute_difference_in_changes_between_members_as_percent_of_their_mean_size": 1.1}, "PBEsol against r²SCAN+rVV10": {"on_each_member's_sign": {"agree": 5, "disagree": 0}, "on_each_pair's_order": {"agree": 10, "disagree": 0}, "mean_difference": -33.2, "mean_absolute_difference_as_percent_of_the_mean_size": 15.6, "mean_absolute_difference_in_changes_between_members_as_percent_of_their_mean_size": 3.7}, "LDA against r²SCAN+rVV10": {"on_each_member's_sign": {"agree": 5, "disagree": 0}, "on_each_pair's_order": {"agree": 10, "disagree": 0}, "mean_difference": -34.8, "mean_absolute_difference_as_percent_of_the_mean_size": 16.4, "mean_absolute_difference_in_changes_between_members_as_percent_of_their_mean_size": 8.3}, "HSE06 against r²SCAN+rVV10": {"on_each_member's_sign": {"agree": 5, "disagree": 0}, "on_each_pair's_order": {"agree": 10, "disagree": 0}, "mean_difference": -0.18, "mean_absolute_difference_as_percent_of_the_mean_size": 0.8, "mean_absolute_difference_in_changes_between_members_as_percent_of_their_mean_size": 3.9}}}, {"quantity": "the barrier on the lowest free path found, in meV per formula unit", "methods_and_checks": ["DFT, from structures that the learned potential PET-MAD proposed. Each semilocal functional has its own relaxations, and any other method is a single point on those of r²SCAN+rVV10. A barrier is its top over the starting state, so it leaves out the larger climb from any lower structure on the way. On a free path the rows of atoms needn't reverse in step, so its barrier depends on the cell's size. The main method is r²SCAN+rVV10. The other methods have only the saddle that is highest in the main one. Barriers have no measured values. The nearest checks against measurements follow, for r²SCAN+rVV10. The steepest slope of a uniform reversal's energy against its polarisation, in stress-free cells, against alloy films' coercive fields: 4.0 times as large on 9 values (mark 50%). This missed our marks. In clamped AlScN it's 6 times. Films switch by nuclei and moving walls. That slope's relative changes, against those of coercive fields: the changes are 39% off; 12 of 14 go the right way. This met our marks."], "members": [{"member": "n = 0 (Al40Sc8N48)", "r²SCAN+rVV10": 76.8, "r²SCAN": 74.0, "PBEsol": 73.8, "LDA": 76.4, "HSE06": 73.7}, {"member": "n = 4 (Al36Sc8Ga4N48)", "r²SCAN+rVV10": 78.3, "r²SCAN": 75.4, "PBEsol": 75.4, "LDA": 78.1, "HSE06": 74.9}, {"member": "n = 8 (Al32Sc8Ga8N48)", "r²SCAN+rVV10": 79.7, "r²SCAN": 76.8, "PBEsol": 76.4, "LDA": 79.7, "HSE06": 76.1}, {"member": "n = 16 (Al24Ga16Sc8N48)", "r²SCAN+rVV10": 94.3, "r²SCAN": 90.5, "PBEsol": 89.5, "LDA": 93.8, "HSE06": 88.4}, {"member": "n = 24 (Ga24Al16Sc8N48)", "r²SCAN+rVV10": 94.4, "r²SCAN": 90.2, "PBEsol": 88.6, "LDA": 93.6, "HSE06": 87.7}], "agreement": {"margin": 2.0, "all methods": {"on_each_member's_sign": {"agree": 5, "disagree": 0}, "on_each_pair's_order": {"agree": 7, "disagree": 0, "too_close_to_tell": 3}}, "r²SCAN against r²SCAN+rVV10": {"on_each_member's_sign": {"agree": 5, "disagree": 0}, "on_each_pair's_order": {"agree": 7, "disagree": 0, "too_close_to_tell": 3}, "mean_difference": -3.32, "mean_absolute_difference_as_percent_of_the_mean_size": 3.9, "mean_absolute_difference_in_changes_between_members_as_percent_of_their_mean_size": 7.2}, "PBEsol against r²SCAN+rVV10": {"on_each_member's_sign": {"agree": 5, "disagree": 0}, "on_each_pair's_order": {"agree": 7, "disagree": 0, "too_close_to_tell": 3}, "mean_difference": -3.96, "mean_absolute_difference_as_percent_of_the_mean_size": 4.7, "mean_absolute_difference_in_changes_between_members_as_percent_of_their_mean_size": 14.8}, "LDA against r²SCAN+rVV10": {"on_each_member's_sign": {"agree": 5, "disagree": 0}, "on_each_pair's_order": {"agree": 7, "disagree": 0, "too_close_to_tell": 3}, "mean_difference": -0.38, "mean_absolute_difference_as_percent_of_the_mean_size": 0.4, "mean_absolute_difference_in_changes_between_members_as_percent_of_their_mean_size": 3.7}, "HSE06 against r²SCAN+rVV10": {"on_each_member's_sign": {"agree": 5, "disagree": 0}, "on_each_pair's_order": {"agree": 7, "disagree": 0, "too_close_to_tell": 3}, "mean_difference": -4.54, "mean_absolute_difference_as_percent_of_the_mean_size": 5.4, "mean_absolute_difference_in_changes_between_members_as_percent_of_their_mean_size": 18.9}}}, {"quantity": "the polarisation that reverses by the layered hexagonal structure, in μC/cm²", "methods_and_checks": ["DFT, from structures that the learned potential PET-MAD proposed. Each semilocal functional has its own relaxations, and any other method is a single point on those of r²SCAN+rVV10. The nearest checks against measurements follow, for r²SCAN+rVV10. The polarisation, against the remanent one of AlScN, AlBN, AlYN, AlGdN, GaScN and ZnMgO films: 7% off on 15 values (mark 10%); the changes are 37% off; 6 of 6 go the right way. This met our marks."], "members": [{"member": "n = 0 (Al40Sc8N48)", "r²SCAN+rVV10": 123.4, "r²SCAN": 123.5, "PBEsol": 122.3, "LDA": 123.8}, {"member": "n = 4 (Al36Sc8Ga4N48)", "r²SCAN+rVV10": 124.2, "r²SCAN": 124.2, "PBEsol": 123.3, "LDA": 125.0}, {"member": "n = 8 (Al32Sc8Ga8N48)", "r²SCAN+rVV10": 124.9, "r²SCAN": 124.8, "PBEsol": 124.2, "LDA": 126.1}, {"member": "n = 16 (Al24Ga16Sc8N48)", "r²SCAN+rVV10": 125.8, "r²SCAN": 125.6, "PBEsol": 125.4, "LDA": 127.4}, {"member": "n = 24 (Ga24Al16Sc8N48)", "r²SCAN+rVV10": 126.3, "r²SCAN": 126.0, "PBEsol": 126.0, "LDA": 128.2}], "agreement": {"margin": 0.3, "all methods": {"on_each_member's_sign": {"agree": 5, "disagree": 0}, "on_each_pair's_order": {"agree": 10, "disagree": 0}}, "r²SCAN against r²SCAN+rVV10": {"on_each_member's_sign": {"agree": 5, "disagree": 0}, "on_each_pair's_order": {"agree": 10, "disagree": 0}, "mean_difference": -0.1, "mean_absolute_difference_as_percent_of_the_mean_size": 0.1, "mean_absolute_difference_in_changes_between_members_as_percent_of_their_mean_size": 13.5}, "PBEsol against r²SCAN+rVV10": {"on_each_member's_sign": {"agree": 5, "disagree": 0}, "on_each_pair's_order": {"agree": 10, "disagree": 0}, "mean_difference": -0.68, "mean_absolute_difference_as_percent_of_the_mean_size": 0.5, "mean_absolute_difference_in_changes_between_members_as_percent_of_their_mean_size": 28.4}, "LDA against r²SCAN+rVV10": {"on_each_member's_sign": {"agree": 5, "disagree": 0}, "on_each_pair's_order": {"agree": 10, "disagree": 0}, "mean_difference": 1.18, "mean_absolute_difference_as_percent_of_the_mean_size": 0.9, "mean_absolute_difference_in_changes_between_members_as_percent_of_their_mean_size": 51.4}}}]}